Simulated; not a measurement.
{"material": "amorphous B₂Ba₂O₅ on 4H-SiC", "family": "amorphous insulators on GaN and silicon carbide", "design": {"channel": "4H-SiC", "host": "B", "guest": "Ba", "share": 0.5, "nitrogen": 0}, "what": "one cell of amorphous B₂Ba₂O₅", "formula": "Ba24B24O60", "method": "Quenched from the melt with the learned potential PET-MAD, which also gave the vibrations, and relaxed with its cell in r²SCAN (our DFT code). The gap with vibrations is from one snapshot, so its difference from the gap at rest is noisy. A gap is at Γ. It passes over one filled level for every 20 anions, and up to as many empty ones that are spread over fewer than ten atoms. The optical permittivity is from r²SCAN in VASP.", "check_against_measurements": {"summary": "Barriers for holes were compared with 18 photoemission values from three groups, mostly of simple oxides on GaN. A change of insulator within one group's values was 0.63 eV off, against 1.03 eV for predicting no change, but among the metal oxides alone it was hardly better than predicting no change. Barriers for electrons failed the same check (1.6 eV off, no better than no change), and oxynitrides, the interface's own dipole and the other properties are unchecked.", "properties": {"barrier for holes": {"bar": "missed, with an error in a change of 0.63 eV, where 0.5 was allowed and predicting no change gives 1.03", "least_change_taken_as_resolved": "0.65 eV"}}, "failed": {"barrier for electrons": "an error in a change of 1.63 eV, against a bar of 0.50 and 1.60 for predicting no change"}}, "known_limit": "Against 12 measured cases on GaN and SiC, ten of this method's conduction edges were within about 0.8 eV, as often high as low. MgO's was about 3 eV too low, and that of an oxide of Al and Ti 1.5 eV too high. So a change in the barrier for electrons between insulators was no better than predicting none.", "caveats": ["By our own rule, a cell is partly crystallised if its cations' strongest Bragg peak is over half a perfect crystal's. Glassy ones have 0.15 to 0.4 of it, and some lie between.", "The hybrid's gaps of these glasses can miss those of real films by about 2 eV either way. Silica's is 9.9 eV against a measured 8.9 (Afanas'ev and Stesmans, 2000), and MgO's barriers on GaN are 2.3 eV for holes and 0.1 for electrons, against a measured 1.2 and 2.8 (Supardan and colleagues, 2019)."], "quench_ps": 14.7, "partly_crystallised": false, "density_g_cm3": 4.185, "optical_permittivity_zz": 2.795, "gap_ev": {"r2scan": 3.449, "hse06": 4.411, "dielectric_dependent_pbe0": 6.114, "dielectric_dependent_pbe0_with_vibrations": 6.011}, "cations": {"B": {"anions_around": 2.917, "median_bond_angstrom": 1.377}, "Ba": {"anions_around": 7.042, "median_bond_angstrom": 2.764}}, "largest_force_left_ev_angstrom": 0.072, "structure_from_learned_potential": {"lattice_angstrom": [[12.181, 0.0, 0.0], [0.0, 12.181, 0.0], [0.0, 0.0, 12.181]], "sites_fractional": [["O", 0.0285, 0.5002, 0.4208], ["B", 0.2002, 0.1921, 0.9632], ["O", 0.1195, 0.1263, 0.0021], ["O", 0.8548, 0.2526, 0.9904], ["B", 0.0636, 0.56, 0.126], ["B", 0.9919, 0.0067, 0.6077], ["O", 0.9895, 0.1154, 0.6387], ["Ba", 0.2664, 0.5131, 0.982], ["B", 0.4411, 0.6845, 0.7247], ["O", 0.429, 0.7993, 0.306], ["O", 0.46, 0.9529, 0.185], ["Ba", 0.8083, 0.4379, 0.3426], ["B", 0.4074, 0.0559, 0.2], ["Ba", 0.2135, 0.558, 0.5701], ["O", 0.2334, 0.2855, 0.0153], ["O", 0.9314, 0.7203, 0.9105], ["B", 0.456, 0.7766, 0.9985], ["B", 0.0876, 0.2451, 0.3956], ["O", 0.4349, 0.1368, 0.1281], ["O", 0.3359, 0.07, 0.2837], ["O", 0.1202, 0.6542, 0.1321], ["O", 0.9911, 0.938, 0.2063], ["O", 0.0107, 0.4104, 0.5953], ["O", 0.7283, 0.2487, 0.4307], ["O", 0.7519, 0.8462, 0.2904], ["B", 0.1219, 0.7788, 0.3666], ["Ba", 0.1486, 0.2589, 0.6868], ["Ba", 0.2181, 0.0361, 0.4582], ["O", 0.3703, 0.7275, 0.0311], ["O", 0.8191, 0.3958, 0.8575], ["O", 0.2662, 0.0541, 0.6978], ["O", 0.558, 0.0905, 0.8395], ["O", 0.6992, 0.4594, 0.6203], ["B", 0.5024, 0.476, 0.1442], ["Ba", 0.1576, 0.83, 0.7568], ["Ba", 0.6562, 0.0106, 0.0153], ["Ba", 0.9879, 0.5359, 0.8066], ["O", 0.4056, 0.4376, 0.8332], ["O", 0.7986, 0.296, 0.1719], ["O", 0.255, 0.1652, 0.8616], ["Ba", 0.5528, 0.0236, 0.6364], ["O", 0.1573, 0.8731, 0.3041], ["B", 0.9422, 0.8292, 0.9346], ["Ba", 0.6312, 0.4691, 0.8357], ["O", 0.279, 0.9701, 0.8784], ["O", 0.2139, 0.4651, 0.7878], ["O", 0.0777, 0.1845, 0.303], ["O", 0.072, 0.6677, 0.6654], ["Ba", 0.025, 0.2918, 0.1123], ["B", 0.8825, 0.3135, 0.8933], ["O", 0.6646, 0.2301, 0.0419], ["Ba", 0.2937, 0.2804, 0.2445], ["B", 0.7514, 0.5583, 0.6021], ["B", 0.3193, 0.4292, 0.76], ["O", 0.4659, 0.3657, 0.3492], ["O", 0.1804, 0.7116, 0.4232], ["B", 0.076, 0.4967, 0.3136], ["Ba", 0.8838, 0.0782, 0.3618], ["O", 0.9767, 0.2834, 0.8415], ["B", 0.6833, 0.5708, 0.1049], ["O", 0.1787, 0.4654, 0.2954], ["O", 0.5952, 0.4956, 0.0823], ["Ba", 0.8245, 0.2679, 0.6546], ["Ba", 0.5991, 0.2207, 0.2519], ["O", 0.443, 0.5445, 0.4317], ["O", 0.8457, 0.8885, 0.9616], ["O", 0.9931, 0.311, 0.424], ["Ba", 0.6127, 0.6916, 0.3722], ["B", 0.6725, 0.1634, 0.4828], ["O", 0.1772, 0.2464, 0.4608], ["O", 0.7218, 0.5844, 0.2096], ["B", 0.0142, 0.4063, 0.4876], ["O", 0.495, 0.5311, 0.2464], ["O", 0.7627, 0.5977, 0.4947], ["O", 0.5774, 0.9162, 0.3388], ["B", 0.4643, 0.4766, 0.3476], ["B", 0.6431, 0.1599, 0.8046], ["Ba", 0.1913, 0.9384, 0.0689], ["B", 0.2691, 0.0559, 0.8103], ["B", 0.7669, 0.2639, 0.0689], ["B", 0.6828, 0.9326, 0.2859], ["O", 0.7473, 0.1186, 0.8044], ["O", 0.4202, 0.4135, 0.1087], ["O", 0.0545, 0.4922, 0.0392], ["Ba", 0.9272, 0.7491, 0.5556], ["B", 0.0423, 0.8775, 0.2759], ["O", 0.7036, 0.0308, 0.2378], ["O", 0.7936, 0.6185, 0.6894], ["Ba", 0.4504, 0.2502, 0.9441], ["O", 0.0167, 0.9765, 0.4996], ["O", 0.7305, 0.0803, 0.5318], ["O", 0.3435, 0.7047, 0.6978], ["O", 0.7231, 0.6237, 0.0167], ["B", 0.4831, 0.8886, 0.2781], ["Ba", 0.5152, 0.3635, 0.5644], ["O", 0.0079, 0.7838, 0.3396], ["O", 0.0422, 0.8808, 0.9357], ["O", 0.5589, 0.1654, 0.4889], ["Ba", 0.3021, 0.6506, 0.251], ["O", 0.3313, 0.3846, 0.6573], ["O", 0.5422, 0.8234, 0.9658], ["Ba", 0.9475, 0.0634, 0.8577], ["Ba", 0.8735, 0.7361, 0.146], ["Ba", 0.7287, 0.7446, 0.8496], ["O", 0.9753, 0.9244, 0.6841], ["O", 0.6148, 0.2594, 0.7573], ["O", 0.0042, 0.5258, 0.2286], ["O", 0.5402, 0.6675, 0.7485]]}, "structure_after_r2scan": {"lattice_angstrom": [[12.408, -0.059, 0.408], [-0.059, 12.36, -0.334], [0.408, -0.334, 11.703]], "sites_fractional": [["O", 0.0369, 0.5112, 0.445], ["B", 0.1987, 0.2048, 0.9593], ["O", 0.1121, 0.1428, 0.9913], ["O", 0.8501, 0.2506, 0.9866], ["B", 0.087, 0.5577, 0.1378], ["B", 0.9944, 0.9892, 0.5886], ["O", 0.9949, 0.1003, 0.6129], ["Ba", 0.2802, 0.5154, 0.9753], ["B", 0.4527, 0.6736, 0.7335], ["O", 0.395, 0.9348, 0.4166], ["O", 0.4563, 0.995, 0.2271], ["Ba", 0.7991, 0.4231, 0.3587], ["B", 0.3838, 0.0752, 0.1983], ["Ba", 0.2299, 0.5532, 0.572], ["O", 0.2311, 0.2944, 0.0211], ["O", 0.929, 0.729, 0.9255], ["B", 0.478, 0.7719, 0.0159], ["B", 0.0602, 0.2468, 0.3861], ["O", 0.4281, 0.1524, 0.131], ["O", 0.2797, 0.0782, 0.2398], ["O", 0.1607, 0.6378, 0.1449], ["O", 0.9911, 0.9075, 0.2], ["O", 0.015, 0.4097, 0.613], ["O", 0.7219, 0.2329, 0.4377], ["O", 0.7459, 0.837, 0.2836], ["B", 0.1175, 0.7775, 0.3725], ["Ba", 0.1466, 0.2563, 0.6771], ["Ba", 0.2036, 0.0354, 0.4434], ["O", 0.4006, 0.7145, 0.0543], ["O", 0.822, 0.3879, 0.8533], ["O", 0.2749, 0.0567, 0.6838], ["O", 0.5621, 0.0845, 0.8178], ["O", 0.7194, 0.4506, 0.5958], ["B", 0.4998, 0.4791, 0.1418], ["Ba", 0.1712, 0.8347, 0.7465], ["Ba", 0.6662, 0.0201, 0.9948], ["Ba", 0.9931, 0.5326, 0.8197], ["O", 0.4152, 0.4219, 0.8043], ["O", 0.7834, 0.3009, 0.1742], ["O", 0.2594, 0.1758, 0.8533], ["Ba", 0.4954, 0.0137, 0.6159], ["O", 0.1549, 0.8588, 0.2956], ["B", 0.9412, 0.8399, 0.9327], ["Ba", 0.643, 0.4629, 0.8337], ["O", 0.2809, 0.9847, 0.8714], ["O", 0.2238, 0.4515, 0.7826], ["O", 0.033, 0.1839, 0.2949], ["O", 0.0878, 0.6605, 0.6861], ["Ba", 0.0116, 0.3028, 0.1091], ["B", 0.8831, 0.309, 0.8882], ["O", 0.659, 0.234, 0.0372], ["Ba", 0.289, 0.3008, 0.248], ["B", 0.7635, 0.5536, 0.5988], ["B", 0.3244, 0.4117, 0.7415], ["O", 0.473, 0.3806, 0.3505], ["O", 0.1702, 0.7309, 0.4474], ["B", 0.096, 0.5108, 0.3368], ["Ba", 0.8664, 0.0449, 0.3561], ["O", 0.9812, 0.2822, 0.8374], ["B", 0.6848, 0.5602, 0.1063], ["O", 0.2026, 0.4976, 0.3287], ["O", 0.5974, 0.4885, 0.0801], ["Ba", 0.8297, 0.2551, 0.6408], ["Ba", 0.5927, 0.2086, 0.256], ["O", 0.4439, 0.5607, 0.4441], ["O", 0.8459, 0.9018, 0.9477], ["O", 0.9808, 0.3285, 0.4279], ["Ba", 0.6266, 0.6867, 0.3851], ["B", 0.6582, 0.1491, 0.483], ["O", 0.1549, 0.2478, 0.4373], ["O", 0.7215, 0.5695, 0.2138], ["B", 0.014, 0.4152, 0.5017], ["O", 0.4863, 0.5424, 0.2466], ["O", 0.7729, 0.608, 0.4971], ["O", 0.5653, 0.8852, 0.3261], ["B", 0.4647, 0.4897, 0.3537], ["B", 0.6484, 0.1527, 0.7859], ["Ba", 0.1735, 0.9674, 0.0707], ["B", 0.2724, 0.0658, 0.8013], ["B", 0.7579, 0.2667, 0.0665], ["B", 0.6702, 0.9141, 0.274], ["O", 0.7521, 0.1207, 0.7988], ["O", 0.4188, 0.4206, 0.1019], ["O", 0.0584, 0.5044, 0.0408], ["Ba", 0.9508, 0.7258, 0.5639], ["B", 0.043, 0.8529, 0.269], ["O", 0.6891, 0.0114, 0.2289], ["O", 0.8007, 0.602, 0.6979], ["Ba", 0.4535, 0.2474, 0.936], ["O", 0.0062, 0.948, 0.476], ["O", 0.7036, 0.0628, 0.527], ["O", 0.3567, 0.6947, 0.7148], ["O", 0.7254, 0.6151, 0.0162], ["B", 0.4668, 0.9413, 0.3273], ["Ba", 0.5256, 0.3561, 0.5705], ["O", 0.0115, 0.7621, 0.3341], ["O", 0.0406, 0.8894, 0.9269], ["O", 0.5463, 0.1586, 0.4792], ["Ba", 0.3173, 0.6793, 0.2722], ["O", 0.3284, 0.3642, 0.6321], ["O", 0.556, 0.828, 0.9779], ["Ba", 0.9512, 0.0648, 0.8451], ["Ba", 0.8753, 0.7151, 0.1443], ["Ba", 0.7344, 0.7437, 0.852], ["O", 0.9916, 0.9175, 0.6752], ["O", 0.6237, 0.2529, 0.745], ["O", 0.0331, 0.52, 0.2437], ["O", 0.5498, 0.6557, 0.7515]]}, "run_times": ["r²SCAN and HSE06 on the channel's crystal in our DFT code (8 atoms): 8 s on 16 vCPUs (Intel Xeon).", "melt, quench and vibrations of the glass with PET-MAD, 6 runs (108 atoms): 2,261 to 2,433 s each on 4 vCPUs (AMD EPYC).", "r²SCAN relaxation of the glass in our DFT code, 6 runs (108 atoms): 517 to 604 s each on 16 vCPUs (AMD EPYC).", "levels of the glass in our DFT code, once with HSE06 and twice with dielectric-dependent PBE0, 6 runs (108 atoms): 249 to 600 s each on 16 vCPUs (AMD EPYC, Intel Xeon).", "melt and quench of the insulator on the channel with PET-MAD, 10 runs (279 atoms): 724 to 1,791 s each on 16 vCPUs (AMD EPYC, Intel Xeon).", "r²SCAN relaxation of the stack in our DFT code, 10 runs (375 atoms): 254 to 774 s each on 16 vCPUs (AMD EPYC, Intel Xeon)."]}